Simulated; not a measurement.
{"formula": "SrTiSiO5", "space_group": "C2/c", "property": "point defect", "of": {"defect": "Si on Ti's site"}, "method": {"name": "r²SCAN supercell at one k-point, searched from several starting structures in PBEsol, corrected for its size, and set against HSE06's band edges", "program": "VASP 6.6.1, with our DFT code for the band edges and the permittivity, and pydefect 0.10.1 for the correction"}, "notes": ["Charges from +2 to −2 were calculated, in a supercell of 80 atoms whose images lie 10.0 Å apart. There, at one mean-value k-point, away from Γ, VASP relaxed 16 defect structures with PBEsol, and then, with r²SCAN, the best at each charge that the defect held. A relaxation stops, often at its first step in the second functional, once it is predicted to gain under 4 meV more in the first or 8 meV in the second, and that gain is counted. One that runs out of steps may have up to 50 meV left. The size correction (after Kumagai and Oba) uses a static permittivity of 15 to over 200 by axis.", "O₂ is taken as no richer than at 1000 K and 1 bar, and all else is at 0 K.", "An electron that might trap itself beside it wasn't sought. This Si has no valence electron left to give once the defect's charge is 0, so at +2 the further holes are on the host's atoms. Only the nearest neighbours are listed, so longer bonds may be left out. In such a compound of Ti, HSE06's gap may be too wide as well as too narrow, and the levels' depths err with it. The edges' error also passes into the formation energies of charged states, and of those with a shallow or localised carrier.", "The remaining notes are on the crystal's structure and ground state.", "In a wide-gap oxide of Ti, V, Nb, Ta, Mo or W, the gap in r²SCAN is typically 0 to 15% below the measured edge of absorption, by our tests."], "caution": "Some of these results are doubtful; see the notes after them.", "structure": {"cell": {"a": 6.701, "b": 8.917, "c": 7.115, "beta": 113.64}, "sites": [["Sr", "4e", 0, 0.3314, 0.25], ["Ti", "4a", 0, 0, 0], ["Si", "4e", 0, 0.6858, 0.25], ["O", "4e", 0, 0.0611, 0.25], ["O", "8f", 0.0929, 0.2091, 0.6133], ["O", "8f", 0.1892, 0.4262, 0.9047]], "relaxed_in": "r²SCAN", "starting_structure": "a calculated one from the Alexandria database"}, "values": {"host_band_gap_eV": 4.52, "stable_charges": [0], "further_charges_may_be_stable": true, "transition_levels": [], "formation_energy_with_fermi_level_at_valence_band_top_eV": {"0": 0.95}, "formation_energy_with_fermi_level_in_mid_gap_eV": 0.95, "growth_for_these_energies": {"favours_the_defect": "most", "chemical_potentials_from_elements_at_0_K_eV": {"Si": -0.27, "Ti": -1.32}, "in_equilibrium_with": ["solid SrSiO₃ from the Materials Project", "solid Sr₄Ti₅Si₄O₂₂ from the Materials Project", "solid SiO₂ from the Materials Project"]}, "opposite_growth": {"chemical_potentials_from_elements_at_0_K_eV": {"Si": -7.01, "Ti": -7.92}, "in_equilibrium_with": ["solid SrSiO₃ from the Materials Project", "solid SrTiO₃ from the Materials Project"], "adds_to_formation_energy_eV": 0.14}}, "ground_state": {"method": "r²SCAN", "program": "our DFT code", "energy_above_hull_meV_per_atom": 4, "magnetic_order": "none"}, "notes_on_the_results": {"notes": ["Aligned by the mean electrostatic potential, HSE06's valence-band top lies 0.75 eV below r²SCAN's, and its conduction-band bottom 0.45 eV above r²SCAN's, whose gap is 3.31 eV with the supercell's settings. Unless it is said below, a deep level stays put while those edges move, so its depth changes by that edge's shift.", "At a charge of 0, it has 6 O at 1.72 to 1.90 Å, where Ti had 6 O at 1.86 to 2.03 Å. At a charge of +1, with one unpaired electron and 59% of the atoms' spin on one O, it has 6 O at 1.67 to 1.91 Å, where Ti had 6 O at 1.86 to 2.03 Å. At a charge of +2, it has 5 O at 1.61 to 1.87 Å, where Ti had 6 O at 1.86 to 2.03 Å (of which 1 O is now 2.28 Å away), and lies 0.4 Å off the site, and one O atom has moved 0.9 Å off its site, and two O have formed a bond of 1.52 Å.", "These energies put the crystal 4 meV per atom above its competing phases of other formulas, which is within the functional's error, so it is taken as level with them, which narrows the chemical potentials' range or fixes them.", "The following capture's numbers are only for information, and aren't settled, since the energy of one of its two charges isn't. At a charge of +1 the defect can capture an electron from the conduction-band bottom, which frees 3.43 eV. The atoms then move, by 2.2 amu^½ Å in mass-weighted distance, and give 1.44 eV to phonons, so the emission peaks at 1.99 eV. Of that relaxation, 0.42 eV is the correction for the cell's size, mostly for the ions' polarisation beyond it. The motion and its forces are only those within the cell. By the forces that set off that motion, the phonons' mean energy is 73 meV, and so the Huang–Rhys factor is 20. That makes the band 0.76 eV wide at half its height in the cold, and 0.81 eV at 300 K. The two states' parabolas cross 0.69 eV up, which is the classical barrier to capture without light. Any error in HSE06's gap passes into these energies.", "At a charge of +1, but for the move of the valence-band top to HSE06's, holes are bound hardly more deeply than in the perfect crystal, if at all, and may lie on the host. So that charge isn't counted. Whether a charge more positive than 0 is stable isn't known, since that turns on an energy that this method can't give.", "These numbers aren't settled, and are only for information. With the Fermi level at the valence-band top, the formation energy came out at −1.02 eV at a charge of +2 and −0.14 eV at +1. Counted from the valence-band top, the runs put the level (+2/+1) at 0.88 eV and the level (+1/0) at 1.09 eV."], "on_the_method": {"known_error": "This sort of defect wasn't checked systematically, but donors' levels deeper than 0.1 eV were 0.4 eV from measured ones on average, and anion vacancies' 0.6 eV; formation energies were 0.5 eV off for Schottky and Frenkel pairs, nearly all in halides, and a like calculation of neutral oxygen vacancies was 0.8 eV off."}}, "run_times": {"this_property": ["Our DFT code, r²SCAN single point (16 atoms, 48 k-points): 9 s on 4 vCPUs (AMD EPYC).", "Our DFT code, HSE06 single point with band energies (16 atoms, 30 k-points, bands at 5 k-points): 71 s on 16 vCPUs (AMD EPYC).", "Our DFT code, r²SCAN single point with band energies (16 atoms, 120 k-points, bands at 4 k-points): 14 s on 4 vCPUs (AMD EPYC).", "Our DFT code, r²SCAN DFPT Γ-point phonons, permittivity and Born charges with their ground state (16 atoms, 48 k-points, further k-points of its own for the field's response): 31 s on 16 vCPUs (AMD EPYC).", "Our DFT code, r²SCAN DFPT Γ-point phonons with their ground state (16 atoms, 192 k-points): 63 s on 16 vCPUs (AMD EPYC).", "pydefect, finite-size charge corrections, 16 runs: 3 to 4 s each on 4 vCPUs (Intel Xeon), summing to 51 s.", "Its runs, timed or not, include those on the perfect crystal, and any on an element, but not those behind its hull of competing phases."]}}